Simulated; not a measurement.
{"formula": "BaPb2Cl6", "space_group": "P-31m", "property": "refractive index and optical absorption", "method": {"name": "r²SCAN+rVV10 by independent particles, moved to HSE06's gap, without excitons, local fields, phonons or spin–orbit coupling", "program": "dft", "known_error": "In our tests on 54 crystals with direct gaps over 1.2 eV, it missed the refractive index measured below the gap by 3% on average, while Abbe numbers were about a quarter too high, and absorption near the edge was often only half the measured."}, "notes": ["If p, d or f levels of Pb form a band edge, spin–orbit coupling mixes them, which can brighten a weak or forbidden transition, though not one that parity forbids, and can shrink the spread between polarisations.", "The onsets share the error of HSE06's gap. In our tests on 56 compounds of Tl, Pb or Bi, HSE06 without spin–orbit coupling missed the measured gap by 0.5 eV on average, and was usually too wide.", "If this is a halide perovskite, its gap with the coupling is far too narrow: in our tests by 0.5 eV with germanium, and in static cubic cells by 1.1 to 2.1 with tin and 1.5 with lead.", "The remaining notes are on the crystal's structure and ground state.", "Without spin–orbit coupling, the gap in r²SCAN+rVV10 of a halide of Tl or Pb is typically about 10% too narrow.", "With spin–orbit coupling a gap in r²SCAN+rVV10 is usually too narrow, so it needn't be nearer the real one than the gap without."], "caution": "Some of these results are doubtful; see the notes after them.", "values": {"refractive_index_at_long_wavelengths": 1.86, "electronic_permittivity": 3.45, "refractive_index_at_589_nm": 1.91, "refractive_index_at_589_nm_by_polarisation": {"across c": 1.92, "along c": 1.88}, "birefringence_at_long_wavelengths": 0.036, "birefringence_at_589_nm": 0.039, "abbe_number": 25, "onset_of_direct_absorption_at_1_per_μm_eV": 4.98, "onset_above_band_gap_eV": 0.41, "onset_of_direct_absorption_at_10_per_μm_eV": 5.3, "direct_absorption_at_589_nm_per_μm": 0, "efficiency_of_an_ideal_solar_cell_0.5_μm_thick_by_direct_absorption_percent": 0.0}, "structure": {"cell": {"a": 7.39, "c": 6.478}, "sites": [["Ba", "1a", 0, 0, 0], ["Pb", "2d", "1/3", "2/3", 0.5], ["Cl", "6k", 0.3505, 0, 0.2532]], "relaxed_in": "r²SCAN+rVV10", "starting_structure": "a calculated one from the Alexandria database"}, "ground_state": {"method": "r²SCAN+rVV10", "program": "dft", "energy_above_hull_meV_per_atom": 102, "magnetic_order": "none"}, "notes_on_the_results": {"notes": ["Every transition is moved up by 0.57 eV, which makes the least direct gap 4.56 eV, as in HSE06. That is also its band gap.", "The transition across r²SCAN+rVV10's least direct gap, at A, is forbidden or nearly so: its Kane energy 2|p|²/m is under 0.01 eV. The first transition at that point whose mean Kane energy is 1 eV or more lies 0.30 eV higher.", "Direct absorption that is under 1 per μm, but can still matter in a thick piece, begins at the least direct gap of 4.56 eV.", "Some polarisation reaches 1 per μm at 4.89 eV, and at 5.20 eV all of them do, a spread of 0.31 eV. By axis, it is first reached at 5.20 eV across c and 4.89 eV along c.", "Up to 12 eV, the mean ε₂, smoothed by 0.1 eV, has peaks of 8.6 at 6.6 eV and 1.9 at 9.2 eV.", "Spin–orbit coupling, which is left out, narrows the least direct gap by 0.63 eV, and may move the onsets by as much."]}, "run_times": {"this_property": ["HSE06 single point with band energies (9 atoms, 3×3×3 k-mesh, bands at 4 k-points): 12 s on 16 vCPUs (Intel Xeon).", "r²SCAN+rVV10 single point with independent-particle optics (9 atoms, 80 k-points, 98 bands, k·p interpolation between the k-points): 41 s on 4 vCPUs (Intel Xeon).", "r²SCAN+rVV10 single point with independent-particle optics (9 atoms, 80 k-points, 1 k-point for the optics, 31 empty bands): 22 s on 4 vCPUs (Intel Xeon).", "Together these used 7.4 vCPU-minutes."]}}